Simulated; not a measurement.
{"formula": "C7H7MgNO6", "space_group": "C2/c", "property": "effective masses", "method": {"name": "r²SCAN+rVV10 without spin–orbit coupling or phonons, as the bare bands' conductivity masses, averaged over each edge's carriers at 300 K", "program": "The DFT code and BoltzTraP2 26.3.1"}, "notes": ["The layers lie in the ab plane.", "A carrier's mass is the harmonic mean over directions.", "The distance to the next band is the least at one k-point, among the states within 0.1 eV of the edge.", "Values are capped at 50 mₑ. A heavier mass is only rough, and the interpolation's noise can make it far too light.", "Coordinates of k are in the reciprocal axes of the conventional cell.", "The remaining notes are on the crystal's structure and ground state.", "The gap in r²SCAN+rVV10 is typically 20 to 30% too narrow, by our tests."], "caution": "Some of these results are doubtful; see the notes after them.", "structure": {"cell": {"a": 9.878, "b": 12.023, "c": 7.066, "beta": 107.09}, "sites": [["N", "4e", 0, 0.1515, 0.25], ["H", "4e", 0, 0.8289, 0.25], ["H", "8f", 0.0757, 0.3992, 0.6255], ["H", "8f", 0.1184, 0.2743, 0.61], ["H", "8f", 0.1974, 0.1419, 0.2089], ["Mg", "4e", 0, 0.3415, 0.25], ["C", "4e", 0, 0.9191, 0.25], ["C", "8f", 0.1111, 0.0937, 0.2314], ["C", "8f", 0.1183, 0.0219, 0.7381], ["C", "8f", 0.2487, 0.4211, 0.2673], ["O", "8f", 0.047, 0.3308, 0.5479], ["O", "8f", 0.139, 0.4788, 0.2522], ["O", "8f", 0.2459, 0.317, 0.2851]], "relaxed_in": "r²SCAN+rVV10", "starting_structure": "a measured one from the Crystallography Open Database"}, "values": {"electron_mass_mₑ": 3.7, "electron_masses_by_direction_mₑ": {"at 5° from c": 2.6, "at 5° from the normal to the bc plane": 4.3, "along b": 4.8}, "electron_mass_within_layers_mₑ": 4.5, "electron_density_of_states_mass_mₑ": 4.7, "effective_density_of_conduction_states_at_300_K_per_cm3": 2.6e+20, "conduction_bottom_at": "near k = (0.57, 0.04, −0.49)", "distance_to_the_next_conduction_band_eV": 0.0, "hole_mass_mₑ": 5.3, "hole_masses_by_direction_mₑ": {"along b": 2.7, "along a": 5.7, "normal to the ab plane": "over 50"}, "hole_mass_within_layers_mₑ": 3.6, "hole_density_of_states_mass_mₑ": 7.7, "effective_density_of_valence_states_at_300_K_per_cm3": 5.4e+20, "valence_top_at": "Γ", "distance_to_the_next_valence_band_eV": 0.0}, "ground_state": {"method": "r²SCAN+rVV10", "program": "dft", "energy_above_hull_meV_per_atom": 145, "magnetic_order": "none"}, "notes_on_the_results": {"notes": ["Holes, whose edge lies at Γ: 2.67 mₑ along b, 5.74 along a and 59 normal to the ab plane, with a harmonic mean of 5.31. Within the layers the mass runs from 2.67 mₑ along b to 5.74 along a, with a harmonic mean of 3.65. Their density-of-states mass, with all bands and valleys, is 7.71 mₑ. At the edge's own wavevector, the next band lies 0.05 eV lower. Among the states within 0.1 eV of the edge, that vertical distance falls to zero.", "HSE06 puts the valence top near k = (0.09, 0, −0.26), so the holes' masses may differ from these."], "on_the_method": {"known_error": "We have no test on bands as narrow as its electrons' and holes', whose masses depend strongly on the functional, and whose real carriers often hop as small polarons."}}, "run_times": {"this_property": ["r²SCAN+rVV10 single point with band energies, 6 runs (44 atoms, 24 k-points): from 7 s (bands at 2 k-points) to 43 s (bands at 320 k-points) on 16 vCPUs (AMD EPYC), summing to 2.5 min.", "BoltzTraP2, band interpolation and Boltzmann transport (44 atoms, 12 bands, 408 irreducible k-points): 5 s on 4 vCPUs (AMD EPYC).", "Together these used 40 vCPU-minutes."]}}